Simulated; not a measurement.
{"formula": "Fr2KU2Si4O14", "space_group": "Cmmm", "property": "relaxed structure and formation energy", "method": {"name": "r²SCAN+U (U = 1 eV on uranium)", "program": "dft", "known_error": "On oxides and halides of Ce and uranium in our tests, it missed measured formation enthalpies by 0.04 eV per atom on average."}, "notes": ["DFT took every step of the relaxation. No distortion of lower symmetry was looked for, except any that an order of spins or orbitals brings, so the crystal may be unstable against one.", "The values with spin–orbit coupling rest on a further run, with no atom moved and the spins started along c. All the others leave it out.", "The hull is built from a list of measured and predicted phases of these elements, in the same method. Most of those were relaxed by a learned potential and then loosely by DFT, which in a few left the potential's cell as it was.", "The energies of the metals with a U, and of O₂, F₂ and Cl₂, each have a shift that is fitted to measured formation enthalpies.", "A label such as O1 counts that element's sites, in the structure's order.", "Our list of phases has no other structure of this formula, so none was compared.", "Nearly all the compounds of Fr from which the hull is built are copies of like elements' compounds, so a missing competing phase is likelier than usual.", "The moments on uranium are the spins alone, without the orbital moment, which opposes the spin and is usually as large or larger. The real moments on uranium, and their order, may be quite different, or they may vanish.", "Francium and uranium have no stable isotopes, so this crystal is radioactive.", "The formation energy isn't corrected for spin–orbit coupling.", "r²SCAN+U can choose the wrong magnetic order, or give one to a crystal that really has none."], "caution": "Some of these results are doubtful; see the notes after them.", "values": {"formation_energy_eV_per_atom": -3.108, "energy_above_hull_meV_per_atom": 0, "band_gap_eV": 0.0, "states_at_fermi_level_per_eV_per_atom": 0.05, "unenhanced_sommerfeld_coefficient_mJ_per_K2_per_mol_of_atoms": 0.12, "density_g_per_cm3": 5.62, "volume_Å3_per_atom": 16.66, "magnetic_order": "antiferromagnetic", "kind_of_order_is_decided_in_this_method": true, "net_moment_μB_per_formula_unit": 0.0, "band_gap_with_spin_orbit_eV": 0.0, "states_at_fermi_level_with_spin_orbit_per_eV_per_atom": 0.06, "dimensions_of_bonding": 3, "is_polar": false, "nearest_neighbours_Å": {"Si–O": 1.61, "U–O": 2.13, "K–O": 2.89, "Fr–O": 3.3}, "neighbours": {"Fr": "16 O at 3.30 to 3.91 Å", "K": "10 O (2 at 2.89 and 8 at 2.92 Å)", "U": "6 O (2 at 2.13 and 4 at 2.24 Å) [UO₆ octahedron]", "Si": "4 O (2 at 1.61, 1 at 1.62 and 1 at 1.64 Å) [SiO₄ tetrahedron]", "O1": "2 Si at 1.64 Å (145° apart) and 2 Fr at 3.37 Å", "O2": "2 U at 2.13 Å (177° apart), 1 K at 2.89 Å and 2 Fr at 3.83 Å", "O3": "2 Si at 1.62 Å (179° apart) and 2 Fr at 3.64 Å", "O4": "1 Si at 1.61 Å, 1 U at 2.24 Å, 1 K at 2.92 Å and 2 Fr at 3.30 and 3.70 Å"}, "shortest_distances_of_other_pairs_Å": {"Si–Si": 3.14, "K–Si": 3.47, "K–U": 3.63, "U–Si": 3.74, "Fr–Si": 3.99}, "lowest_mixture_of_other_formulas": [{"formula": "Fr4U3Si4O17", "space_group": "C2/m", "share_of_atoms": 0.406, "formation_energy_eV_per_atom": -3.108, "structure_is_by_analogy": true}, {"formula": "Fr2USi6O15", "space_group": "Cmc2_1", "share_of_atoms": 0.348, "formation_energy_eV_per_atom": -3.107, "structure_is_by_analogy": true}, {"formula": "K2Si2O5", "space_group": "P2_1/c", "share_of_atoms": 0.13, "formation_energy_eV_per_atom": -2.821, "structure_is_by_analogy": true}, {"formula": "KUO3", "space_group": "Pm-3m", "share_of_atoms": 0.072, "formation_energy_eV_per_atom": -3.177, "structure_is_from": "the Materials Project"}, {"formula": "UO2", "space_group": "Cmce", "share_of_atoms": 0.043, "formation_energy_eV_per_atom": -3.696, "structure_is_from": "our own calculations"}], "energy_above_that_mixture_meV_per_atom": -7}, "structure": {"cell": {"a": 8.527, "b": 11.776, "c": 7.63}, "sites": [["Fr", "4i", 0, 0.2797, 0], ["K", "2c", 0.5, 0, 0.5], ["U", "4f", 0.25, 0.25, 0.5], ["Si", "8o", 0.1902, 0, 0.2056], ["O", "4g", 0.248, 0, 0], ["O", "4j", 0, 0.2547, 0.5], ["O", "4k", 0, 0, 0.2037], ["O", "16r", 0.2419, 0.3863, 0.2946]], "relaxed_in": "r²SCAN+U (U = 1 eV on uranium)", "before_relaxation": {"source": "a guess, made by putting other elements into another crystal's structure, with its cell estimated from like compounds, by learned potentials and a fit to DFT's volumes", "space_group": "Cmmm", "cell": {"a": 8.542, "b": 11.79, "c": 7.681}, "sites": [["Fr", "4i", 0, 0.2811, 0], ["K", "2c", 0.5, 0, 0.5], ["U", "4f", 0.25, 0.25, 0.5], ["Si", "8o", 0.191, 0, 0.2039], ["O", "4g", 0.2534, 0, 0], ["O", "4j", 0, 0.2555, 0.5], ["O", "4k", 0, 0, 0.1959], ["O", "16r", 0.2424, 0.3855, 0.2938]]}}, "notes_on_the_results": {"notes": ["The states at the Fermi level are averaged over about 0.1 eV. Its bands overlap so little that this average may be what gives it most of them, so they and the Sommerfeld coefficient are only rough.", "Through its 6 O, U shares corners with 2 U (U–O–U 177°) and 4 Si. Through its 4 O, Si shares corners with 2 U and 2 Si (Si–O–Si 145 to 179°). That count leaves out Fr and K.", "The formation energy is relative to bcc Fr (a calculated form, as the solid has never been made), bcc K, uranium's fitted energy, diamond Si and O₂'s fitted energy.", "The K₂Si₂O₅ in the mixture lies 4 meV per atom below a measured form, which is in space group Cc (COD 2003026).", "The relaxed crystal is itself among the listed phases, one built by analogy with a form of Cs₂KU₂Si₄O₁₄.", "Occupations of the f shells' natural orbitals, out of 1 for each spin, with U = 1 eV on uranium: U, majority 1.00, 0.64, 0.15, 0.14, 0.10, 0.06, 0.04 and minority 0.16, 0.11, 0.10, 0.06 × 2, 0.04, 0.00. These 5f orbitals are found without spin–orbit coupling, which would mix them, so the real states are combinations of them.", "The electrons with a U may settle in several states, and this is the lowest that a search found in this cell. The orbitals with a U have less symmetry than the starting structure, and the atoms were free to follow.", "Any gap is under 0.05 eV, as the valence and conduction bands touch or nearly do.", "With spin–orbit coupling it has no gap, as the valence and conduction bands touch. Without it there is none, as they touch.", "The crystal comes out as a metal with its U, which suits insulators: a U favours moments, and an order of charges or orbitals that would open a gap can be missed."]}, "run_times": {"relaxation_and_ground_state": ["r²SCAN+U single point, 2 runs (23 atoms, 36 k-points, spin-polarised): 2.9 to 4.6 min each on 4 vCPUs (Intel Xeon).", "r²SCAN+U single point, 12 runs (light settings): from 25 s (23 atoms, 72 k-points, spin-polarised) to 3.5 min (46 atoms, 36 k-points, spin-polarised) on 16 vCPUs (Intel Xeon), summing to 15 min.", "r²SCAN+U search for the lowest filling of the orbitals, 2 runs (spin-polarised, light settings): 1.7 min (46 atoms, 4 k-points) and 7.2 min (23 atoms, 8 k-points) on 4 vCPUs (Intel Xeon).", "r²SCAN+U relaxation, 5 runs (spin-polarised): from 6.8 min (23 atoms, 240 k-points, 2 steps) to 27 min (46 atoms, 60 k-points, 10 steps) on 16 vCPUs, summing to 64 min.", "r²SCAN+U single point with band energies, 2 runs (46 atoms, 120 k-points, spin-polarised): 6.5 min (bands at 20 k-points) and 10 min (bands at 115 k-points) on 16 vCPUs (Intel Xeon).", "r²SCAN+U single point with density of states (46 atoms, 24 k-points, 192-point k-mesh for the density of states, spin-polarised): 2.5 min on 16 vCPUs (Intel Xeon).", "r²SCAN+U+SOC single point with density of states (46 atoms, 24 k-points, 192-point k-mesh for the density of states): 35 min on 16 vCPUs (AMD EPYC).", "r²SCAN+U+SOC single point with band energies (46 atoms, 24 k-points, bands at 9 k-points): 37 min on 16 vCPUs (Intel Xeon).", "Together these used 46 vCPU-hours."]}}